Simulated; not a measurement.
{"formula": "Cs2SiSe4", "space_group": "C2/m", "property": "orbital make-up of the electronic states", "method": {"name": "r²SCAN+rVV10, with Löwdin's projections of the states", "program": "our DFT code", "known_error": "In our tests on 61 crystals, our DFT code and VASP agreed within 0.05 eV on a centre and 1 point on a share nine times in ten, but another choice of orbitals often changes a share by 10 to 60% of itself, and typically moves a centre by 0.1 eV, or by 0.3 for an early metal's d and 0.7 for a metal's p."}, "notes": ["Our DFT code projects the states on free atoms' orbitals, made orthogonal by Löwdin's method, and our own script averages over energy, so counts and shares are approximate.", "A shell's centre is the mean energy of the middle 80% of its filled states, over all its element's atoms, and its marks are the means around their 10% and 90% points. Its count includes its share of the bonds, so a formally empty shell has one too.", "Energies are from the valence-band top, and states are counted down to −17 eV. A shell may have gaps between its marks, so its centre is a mean and needn't be a level. Weight in a distant band can pull a mark far out, and the centre too.", "The shares of the highest filled and the lowest empty state are means over any states that are degenerate with them. Those within 0.3 eV can differ, since a flatter band nearby can outweigh that state.", "The rest of the states lies in shells that aren't named, such as most elements' outer s, or in no orbital, as between the atoms. Most metals' empty p shells aren't projected on, so their neighbours' counts and shares take in part of that weight.", "The empty d shell of Cs isn't projected on, so the other atoms' shares take in part of that weight.", "These states are calculated without spin–orbit coupling, which would split Cs 5p and Se 4p.", "The remaining notes are on the crystal's structure and ground state.", "The gap in r²SCAN+rVV10 is typically 20 to 30% too narrow, by our tests."], "values": {"filled_shells": {"Cs 5p": {"electrons_per_atom": 6.0, "centre_eV": -7.76, "lower_mark_eV": -7.9, "upper_mark_eV": -7.5}, "Si 3p": {"electrons_per_atom": 2.3, "centre_eV": null, "lower_mark_eV": null, "upper_mark_eV": -2.1}, "Se 4p": {"electrons_per_atom": 4.6, "centre_eV": -1.83, "lower_mark_eV": -5.3, "upper_mark_eV": -0.4}}, "shares_within_0.3_eV_of_the_valence_band_top_percent": {"Se 4p": 96, "Si 3p": 1, "the rest": 4}, "shares_within_0.3_eV_of_the_conduction_band_bottom_percent": {"Se 4p": 82, "Si 3p": 2, "the rest": 16}, "shares_of_the_highest_filled_state_percent": {"Se 4p": 96, "the rest": 4}, "shares_of_the_lowest_empty_state_percent": {"Se 4p": 73, "Si 3p": 2, "the rest": 25}}, "structure": {"cell": {"a": 15.162, "b": 7.577, "c": 10.027, "beta": 121.97}, "sites": [["Cs", "4i", 0.0878, 0, 0.3522], ["Cs", "4i", 0.3407, 0, 0.2186], ["Si", "4i", 0.3435, 0, 0.7997], ["Se", "4i", 0.1869, 0, 0.7687], ["Se", "4i", 0.3731, 0, 0.6072], ["Se", "8j", 0.0887, 0.2554, 0.0361]], "relaxed_in": "r²SCAN+rVV10", "starting_structure": "a measured one from the Crystallography Open Database"}, "ground_state": {"method": "r²SCAN+rVV10", "program": "our DFT code", "energy_above_hull_meV_per_atom": 0, "magnetic_order": "none"}, "notes_on_the_results": {"notes": ["Part of Si 3p lies far down, among the s bands, which pull its lower mark down to −12.4 eV, and can pull its centre too, which comes out at −5.63 eV, so neither is given as a value.", "The highest energy at which Cs 5p holds most of the states is −7.61 eV, and the next band begins 0.65 eV above that."]}, "run_times": {"this_property": ["Our DFT code, r²SCAN+rVV10 single point with density of states (14 atoms, 4×4×4 k-mesh, 9×9×9 k-mesh for the density of states): 56 s on 16 vCPUs (AMD EPYC)."]}}